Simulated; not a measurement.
{"formula": "Zr3Bi2", "space_group": "Pnma", "property": "Bader charges", "method": {"name": "r²SCAN+rVV10, with Bader's analysis of the density", "program": "our DFT code", "known_error": "In our tests on over 100 crystals, our DFT code's and VASP's mean charges of an element differed by 0.01 e in the median, and by about 0.3 e at most, in perchlorates, where our DFT code's match a calculation with all the electrons."}, "notes": ["Sites are numbered by element in the order of the structure's list, and are given only where an element's atoms differ by 0.05 e or more.", "A Bader charge is not an oxidation state: in a salt it's usually smaller, and in an alloy it also counts how the atoms share the space.", "Our own script averages the atoms' charges, and gives any maximum of the density on a bond between two like atoms of a non-metal or metalloid to those atoms.", "Electrons between the atoms, as in an electride, count as an atom's unless the density has a maximum there.", "The values leave out spin–orbit coupling."], "caution": "The crystal's structure or ground state is in some doubt; see the notes after the results.", "structure": {"cell": {"a": 11.514, "b": 4.015, "c": 10.735}, "sites": [["Zr", "4c", 0.0381, 0.25, 0.1184], ["Zr", "4c", 0.2023, 0.25, 0.7899], ["Zr", "4c", 0.3741, 0.25, 0.0831], ["Bi", "4c", 0.3, 0.25, 0.5001], ["Bi", "4c", 0.4575, 0.25, 0.8235]], "relaxed_in": "r²SCAN+rVV10", "starting_structure": "a calculated one from the Alexandria database"}, "values": {"mean_charges_e": {"Zr": 1.0, "Bi": -1.51}, "charges_of_unlike_sites_e": {"Zr1": 1.1, "Zr2": 0.97, "Zr3": 0.94}, "mean_basin_volumes_Å3": {"Zr": 19.1, "Bi": 33.3}}, "ground_state": {"method": "r²SCAN+rVV10", "program": "our DFT code", "energy_above_hull_meV_per_atom": 37, "magnetic_order": "antiferromagnetic", "kind_of_order_is_decided_in_this_method": false}, "notes_on_the_results": {"notes": ["The remaining notes are on the crystal's structure and ground state.", "The magnetic order is undecided, since the lowest states are too close to rank with confidence. DFT often gives a metal weak moments that the real one lacks, so this one's may not be real."]}, "run_times": {"this_property": ["Our DFT code, r²SCAN+rVV10 single point with Bader charges (40 atoms, 112 k-points, spin-polarised): 25 min on 16 vCPUs (Intel Xeon)."]}}